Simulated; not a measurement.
{"formula": "InSiSe3", "space_group": "P-31m", "property": "band gap", "method": {"name": "HSE06, without phonons or spin–orbit coupling, but for the values that name the coupling", "program": "dft", "known_error": "In our tests on 150 semiconductors to which it gave 1 to 4 eV, HSE06 missed the measured gap by 0.3 eV on average, and was up to about 1 eV too narrow in ionic ones."}, "notes": ["HSE06's band edges were sought on its k-mesh, at points where the ground state's bands lie at or near their edges, and where its own levels pointed to a narrower gap. So a place that symmetry doesn't fix is usually taken from those bands, and is only rough.", "Coordinates of k are in the reciprocal axes of the conventional cell."], "values": {"band_gap_eV": 1.64, "gap_type": "indirect", "valence_top_at": "near k = (0.38, 0.22, 0.15)", "conduction_bottom_at": "Γ", "least_direct_gap_eV": 2.11, "least_direct_gap_at": "Γ", "band_gap_with_spin_orbit_eV": 1.62}, "structure": {"cell": {"a": 6.519, "c": 6.788}, "sites": [["In", "2c", "1/3", "2/3", 0], ["Si", "2e", 0, 0, 0.1677], ["Se", "6k", 0.3361, 0, 0.2608]], "relaxed_in": "r²SCAN+rVV10", "starting_structure": "a calculated one, made by putting other elements into a structure from the Materials Project or the Crystallography Open Database and relaxing it with the learned potential PET-OMat"}, "ground_state": {"method": "r²SCAN+rVV10", "program": "dft", "energy_above_hull_meV_per_atom": 0, "band_gap_eV": 1.26, "magnetic_order": "none"}, "notes_on_the_results": {"notes": ["The gap with spin–orbit coupling is HSE06's, less the 0.02 eV that the coupling takes from the gap in r²SCAN on this structure."]}, "run_times": {"this_property": ["HSE06 single point with band energies (10 atoms, 4×4×4 k-mesh, bands at 3 k-points): 45 s on 16 vCPUs (AMD EPYC).", "r²SCAN single point, 2 runs (10 atoms): 5 s (4×4×4 k-mesh) and 10 s (192 k-points) on 4 vCPUs (AMD EPYC).", "r²SCAN single point with band energies, 3 runs (10 atoms, 4×4×4 k-mesh): from 5 s (bands at 15 k-points) to 11 s (bands at 55 k-points) on 4 vCPUs (AMD EPYC), summing to 22 s.", "r²SCAN+SOC single point with band energies (10 atoms, 4×4×4 k-mesh, with a search for the band edges): 93 s on 16 vCPUs (AMD EPYC).", "Together these used 39 vCPU-minutes.", "Of these, the runs added for a study of the band edges with spin–orbit coupling used 27 vCPU-minutes."]}}